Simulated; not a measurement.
{"formula": "CrIr5", "space_group": "Cmmm", "property": "optical response and colour of a metal", "method": {"name": "r²SCAN", "program": "dft", "known_error": "In our tests on 21 metals, its reflectance near 633 nm missed the measured one by 4 percentage points in the median, but by 19 to 28 in copper, TiN and AuAl₂, and in an earlier test by 38 in VN."}, "notes": ["The spectrum is that of independent particles, without local fields or spin–orbit coupling. The free electrons' damping isn't calculated, but taken as 0.1 eV. The transitions between bands are smeared by 0.1 eV, and their lifetimes, which would smooth peaks and dips, are left out.", "A reflectance is a flat surface's at normal incidence, and the colour is that of its mirror reflection in daylight. They and ε are means over polarisations. The film is free-standing and has that mean ε, and the sunlight is AM1.5G. The sphere is far smaller than the wavelength, and a value for a range is a mean over photon energy.", "These are the figures of the magnetic order that is given, and can change much with that order. The plasma energy and colour can be far off if the moments are false.", "The lowest plasmon is taken as the first energy at which ε₁ rises through zero with an ε₂ under 2, or under 5 if that zero is sharp.", "The remaining notes are on the crystal's structure and ground state.", "r²SCAN puts the magnetic metals Cr, Fe and Co too low in energy beside many of their compounds, so one that has been made can seem unstable, most of all where that element is among its competing phases.", "r²SCAN can give a metal moments that are too large, or that the real one lacks, and can choose the wrong order."], "values": {"unscreened_plasma_energy_of_free_electrons_eV": 7.44, "least_unscreened_plasma_energy_over_polarisations_eV": 6.7, "polarisation_of_plasmon_and_onset": "along c", "lowest_plasmon_eV": null, "interband_onset_eV": null, "reflectance_percent": {"450 nm": 69, "550 nm": 69, "633 nm": 70, "650 nm": 70}, "permittivity_at_633_nm": {"ε1": -11, "ε2": 42}, "interband_ε2": {"0.5 eV": 87, "0.75 eV": 65, "1 eV": 57, "1.25 eV": 48, "1.5 eV": 42, "2 eV": 41, "3 eV": 24, "5 eV": 7.3}, "plasmonic_quality_−ε1/ε2_at_633_nm": 0.27, "colour_CIELAB": {"L*": 87, "a*": 0, "b*": 0, "C*": 0}, "sunlight_absorbed_by_an_opaque_piece_percent": 27, "daylight_through_a_10_nm_film_percent": 9, "width_of_hyperbolic_range_eV": 0.0, "absorption_of_a_small_sphere_in_water_um2_per_um3": {"400 to 700 nm": 7.4, "700 to 1350 nm": 2.7}, "mean_interband_ε2_from_800_to_2500_nm": 57}, "structure": {"cell": {"a": 3.816, "b": 11.463, "c": 3.821}, "sites": [["Cr", "2a", 0, 0, 0], ["Ir", "2c", 0.5, 0, 0.5], ["Ir", "4i", 0, 0.3367, 0], ["Ir", "4j", 0, 0.1656, 0.5]], "relaxed_in": "r²SCAN", "starting_structure": "a calculated one from the Alexandria database"}, "ground_state": {"method": "r²SCAN", "program": "dft", "energy_above_hull_meV_per_atom": 22, "magnetic_order": "ferromagnetic"}, "notes_on_the_results": {"notes": ["The free electrons' plasma energy is 7.44 eV (7.7 along a, 6.7 along b and 7.8 along c). The plasmon is given for light polarised along c, where the crystal conducts best. That polarisation's ε₁ first rises through zero at 8.92 eV, but with an ε₂ of 3.6 that is too damped to count as a plasmon. With such a loss a zero counts only if its width is under a fifth of its energy, and this one's width is 3.73 eV. That polarisation has no plasmon up to 24 eV.", "For light polarised along c, the ε₂ of the transitions between bands is already over 1 at 0.3 eV, the lowest energy that is looked at, so no onset is given.", "The absorption of a small sphere of it in water has no strong, clear peak between 0.5 and 5 eV, but rises to 46 μm² per μm³ by 5 eV. The sphere's plasmon needs ε₁ near −3.5 and a small ε₂."]}, "run_times": {"this_property": ["r²SCAN single point with independent-particle optics (6 atoms, 1,280 k-points, 57 empty bands, spin-polarised): 19 min on 16 vCPUs (AMD EPYC)."]}}